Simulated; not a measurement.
{"formula": "Sr4CaF10", "space_group": "I4/m", "property": "Bader charges", "method": {"name": "r²SCAN, with Bader's analysis of the density", "program": "our DFT code", "known_error": "In our tests on over 100 crystals, our DFT code's and VASP's mean charges of an element differed by 0.01 e in the median, and by about 0.3 e at most, in perchlorates, where our DFT code's match a calculation with all the electrons."}, "notes": ["A Bader charge is not an oxidation state: in a salt it's usually smaller, and in an alloy it also counts how the atoms share the space.", "Our own script averages the atoms' charges, and gives any maximum of the density on a bond between two like atoms of a non-metal or metalloid to those atoms.", "The remaining notes are on the crystal's structure and ground state.", "The gap of a halide in r²SCAN is typically 25 to 35% too narrow, by our tests."], "values": {"mean_charges_e": {"Sr": 1.72, "Ca": 1.71, "F": -0.86}, "mean_basin_volumes_Å3": {"Sr": 16.2, "Ca": 11.8, "F": 15.5}}, "structure": {"cell": {"a": 9.046, "c": 5.725}, "sites": [["Sr", "8h", 0.2021, 0.3993, 0], ["Ca", "2a", 0, 0, 0], ["F", "4d", 0, 0.5, 0.25], ["F", "16i", 0.0975, 0.194, 0.2422]], "relaxed_in": "r²SCAN", "starting_structure": "a calculated one from the Alexandria database"}, "ground_state": {"method": "r²SCAN", "program": "our DFT code", "energy_above_hull_meV_per_atom": 8, "magnetic_order": "none"}, "run_times": {"this_property": ["Our DFT code, r²SCAN single point with Bader charges (15 atoms, 160 k-points): 14 s on 4 vCPUs (AMD EPYC)."]}}